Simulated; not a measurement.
{"formula": "AgAlS2", "space_group": "I-42d", "property": "an insulator's quasiparticle gap, as photoemission measures it", "method": {"name": "a repeat of G₀W₀, starting from the crystal as relaxed in r²SCAN", "program": "VASP 6.6.1", "settings": {"start": "r²SCAN"}, "as_run": ["G₀W₀ was repeated only on a coarser k-mesh and with the smaller bases, with no estimate of the repeat's own error. The corrections for finer meshes and for the largest basis are our DFT code's in both results, and are unchecked."], "by_quantity": ["band gap, least direct gap: G₀W₀ from r²SCAN"], "the_first_calculation_in_general": "One step of many-body perturbation theory corrects a starting functional's band edges for screened exchange and correlation. Excitons, phonons and spin–orbit coupling, which usually lower absorption edges, are left out. Started from r²SCAN it averaged 0.1 eV above 24 simple solids' measured gaps, and started from HSE06 0.3, scattering by 0.2. From r²SCAN, shallow filled d levels left gaps too narrow, by 1.4 eV in CuCl and 0.5 in ZnO, probably partly because our basis is incomplete. Our DFT code calculates the quasiparticle levels. Our own scripts extrapolate them in plane waves and k-points, interpolate the corrections onto the crystal's denser bands, and for heavy atoms may estimate spin–orbit coupling from its effect in r²SCAN."}, "notes": ["VASP repeated G₀W₀ from r²SCAN on the ground state's structure, with its own PAW files, on 16 k-points. VASP also repeated the runs that extrapolate the basis, up to a cutoff of 165 eV in the screening, on a coarse mesh. The corrections for finer meshes and higher cutoffs are our DFT code's."], "caution": "Some of these results are doubtful; see the notes after them.", "structure": {"cell": {"a": 5.732, "c": 10.34}, "sites": [["Ag", "4a", 0, 0, 0], ["Al", "4b", 0, 0, 0.5], ["S", "8d", 0.2953, 0.25, 0.125]], "relaxed_in": "r²SCAN", "starting_structure": "a measured one from the Crystallography Open Database"}, "values": {"band_gap_by_G₀W₀_from_r²SCAN_in_eV": 3.5, "least_direct_gap_by_G₀W₀_from_r²SCAN_in_eV": 3.5, "excess_of_the_least_direct_gap_over_the_band_gap_by_G₀W₀_from_r²SCAN_in_eV": 0}, "notes_on_the_results": {"notes": ["Band gap by G₀W₀: 3.50 eV with VASP's runs in place of those of our DFT code, against 3.44 from our DFT code alone.", "G₀W₀ was repeated only on a coarser k-mesh and with the smaller bases, with no estimate of the repeat's own error. The corrections for finer meshes and for the largest basis are our DFT code's in both results, and are unchecked."]}, "run_times": {"this_calculation": ["VASP, G₀W₀@r²SCAN quasiparticle energies with their ground state, 4 runs (8 atoms): from 2.6 min (4 k-points, 416 bands, 100 eV screening cutoff) to 8.6 min (16 k-points, 416 bands, 100 eV screening cutoff) on 16 vCPUs, summing to 18 min."]}}